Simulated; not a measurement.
{"formula": "GaAl2Sb3", "space_group": "Cc", "property": "Bader charges", "method": {"name": "r²SCAN+rVV10, with Bader's analysis of the density", "program": "our DFT code", "known_error": "In our tests on over 100 crystals, our DFT code's and VASP's mean charges of an element differed by 0.01 e in the median, and by about 0.3 e at most, in perchlorates, where our DFT code's match a calculation with all the electrons."}, "notes": ["Sites are numbered by element in the order of the structure's list, and are given only where an element's atoms differ by 0.05 e or more.", "A Bader charge is not an oxidation state: in a salt it's usually smaller, and in an alloy it also counts how the atoms share the space.", "Our own script averages the atoms' charges, and gives any maximum of the density on a bond between two like atoms of a non-metal or metalloid to those atoms.", "The values leave out spin–orbit coupling.", "The remaining notes are on the crystal's structure and ground state.", "The gap in r²SCAN+rVV10 is typically 20 to 30% too narrow, by our tests.", "With spin–orbit coupling a gap in r²SCAN+rVV10 is usually too narrow, so it needn't be nearer the real one than the gap without."], "values": {"mean_charges_e": {"Ga": 0.4, "Al": 1.81, "Sb": -1.34}, "charges_of_unlike_sites_e": {"Sb1": -1.09, "Sb2": -1.46, "Sb3": -1.46}, "mean_basin_volumes_Å3": {"Ga": 20.5, "Al": 10.2, "Sb": 44.3}}, "structure": {"cell": {"a": 7.518, "b": 13.024, "c": 7.519, "beta": 109.38}, "sites": [["Ga", "4a", 0, 0.0828, 0], ["Al", "4a", -0.0003, 0.2496, 0.5], ["Al", "4a", 0.0005, 0.4165, 1.0003], ["Sb", "4a", 0.1244, 0.0826, 0.3736], ["Sb", "4a", 0.1244, 0.2489, 0.8752], ["Sb", "4a", 0.1266, 0.4166, 0.3756]], "relaxed_in": "r²SCAN+rVV10", "starting_structure": "a calculated one from the Alexandria database"}, "ground_state": {"method": "r²SCAN+rVV10", "program": "our DFT code", "energy_above_hull_meV_per_atom": 3, "magnetic_order": "none"}, "run_times": {"this_property": ["Our DFT code, r²SCAN+rVV10 single point with Bader charges (12 atoms, 5×5×5 k-mesh): 14 s on 16 vCPUs (AMD EPYC)."]}}